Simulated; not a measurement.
{"material": "amorphous SiO₂/largely crystalline HfO₂ with an oxide layer of 75% Mg and 25% Li", "family": "dipole layers between amorphous silica and largely crystalline hafnia", "design": {"dopant": "Mg", "codopant": "Li", "share": 25}, "added_cations_1e14_per_cm2": {"Li": 1.81, "Mg": 5.44}, "method": "Learned potentials made this structure. NEP89 quenched the two films, and PET-MAD relaxed them, and then, with every mass set to 25 u, melted the middle of the stack at 5000 K, held it at 3200 K for 4.5 ps, cooled it to 1400 K in 9 ps and then to 100 K, and relaxed it. r²SCAN at 500 eV (PAW, Γ point, dipole correction) then relaxed it for up to 12 steps, towards 0.12 eV/Å. Atoms tagged 0 stayed where the potentials put them, and those tagged 2 moved as one body. The undoped stacks' and crystalline oxides' values were calculated beforehand in the DFT code, with the same PAW files. A threshold shift is the vacuum step of a blank, which is the same stack with a layer of HfO₂, less this stack's.", "check_against_measurements": "This method missed its check: for six elements, differences between mean shifts were 0.32 V off, where 0.25 was allowed and predicting no change gives 0.44. That supports a large change's direction, and not its size. The other quantities are unchecked. No measured shift was compared for Li.", "limits": "There is no silicon channel, gate metal or fixed charge, and the layer was put at the interface by hand. The potentials have no explicit long-range electrostatics. PET-MAD's energies favour large dipoles more than r²SCAN's do, so it probably exaggerates differences between layers. The slab's free faces can set its gap. The melt's height is fixed by an assumed volume for each oxide, which the added thickness mostly repeats.", "note": "This is one small glass. Its step scatters from glass to glass by 0.6 to 1.2 V, depending on the layer, so only the mean of many is a prediction. A state's shares are as the DFT code divides it among the atoms, and another division would give other shares.", "zero_of_the_shifts": "The blank only adds HfO₂ to HfO₂, which should shift nothing, yet its vacuum step lies 0.26 ± 0.05 V from that of the stack with no layer, for an unknown cause. So the zero of these shifts is unsure by about that much, and those from the blank were mostly more negative than the measured ones.", "threshold_shift_of_all_cells_V": {"mean": -0.521, "standard_error": 0.086, "cells": 126, "mean_from_the_stack_with_no_layer": -0.262}, "r2SCAN": {"vacuum_step_hafnia_less_silica_eV": -1.861, "slab_gap_eV": 2.976, "highest_filled_state_shares": {"O": 0.94, "Si": 0.04, "Hf": 0.0, "Mg": 0.0, "Li": 0.02}, "lowest_empty_state_shares": {"O": 0.39, "Si": 0.0, "Hf": 0.61, "Mg": 0.0, "Li": 0.0}, "threshold_shift_V": 0.473, "largest_force_left_eV_per_angstrom": 0.085, "dopants": {"Li": {"effective_coordination_number": 2.7, "oxygen_bond_angstrom": 1.908, "share_of_its_oxygens_on_Si": 0.83, "share_of_its_oxygens_on_Hf": 0.5}, "Mg": {"effective_coordination_number": 4.26, "oxygen_bond_angstrom": 2.0, "share_of_its_oxygens_on_Si": 0.39, "share_of_its_oxygens_on_Hf": 0.65}}, "Si_O_Si_bridges": 42, "oxygens_on_one_Si": 12, "O_O_bonds": 0}, "structure_from_the_learned_potentials": {"cell_angstrom": [10.5, 10.5, 28.0], "elements": "O O O Si O O Si Si O O O O O O Si O O Si Si O O O Si O O Si Si Si Si O O O Si Si O O O O O O O O O Si O Si O O O O O O Si Si Si O Si O Si O Si O O Si O Si Si O O O O O O O Hf O O O Hf O O O Hf O O O O Hf Hf Hf O Hf Hf Hf O Hf Hf O Hf O Hf Hf O O O Hf Hf O O O O O Hf O O O Hf O O O Hf Hf O Hf O Hf Hf O O O O O O O O O Hf O O O O O O O O Mg Mg O O Li O Mg Li O Mg O Mg O Mg", "tags": "001010111011001110000110000011110101011110001100110011000111111100001100212122211211121222112121112111212212211112122212222121111112221122221212111111111111111", "positions_angstrom": [[1.993, 1.491, 8.909], [4.124, 2.274, 7.512], [2.052, 8.923, 12.596], [9.264, 4.665, 5.987], [7.086, 8.338, 11.983], [5.684, 2.677, 5.48], [4.276, 10.019, 9.519], [1.203, 2.446, 12.243], [8.252, 6.259, 10.871], [8.797, 4.752, 7.542], [4.51, 7.902, 12.754], [1.074, 5.627, 9.614], [2.145, 7.383, 7.972], [10.11, 0.345, 8.664], [6.854, 5.378, 10.733], [8.801, 0.06, 13.338], [5.308, 2.36, 12.239], [0.971, 0.713, 7.901], [4.201, 2.12, 5.906], [4.209, 0.537, 5.544], [8.827, 8.846, 5.997], [2.67, 1.778, 12.003], [8.72, 10.165, 9.254], [0.707, 1.694, 6.618], [6.186, 9.282, 5.976], [2.077, 8.446, 6.739], [9.853, 7.606, 6.307], [4.667, 9.713, 6.365], [4.216, 1.307, 11.735], [2.841, 5.712, 11.606], [8.133, 2.347, 12.365], [6.661, 4.76, 9.247], [0.854, 7.152, 8.936], [6.711, 2.988, 12.77], [7.365, 2.613, 7.611], [5.605, 6.415, 11.002], [4.688, 10.034, 7.953], [2.812, 9.658, 9.906], [9.652, 8.049, 12.322], [0.756, 8.076, 10.223], [3.543, 10.038, 17.443], [10.065, 7.369, 7.933], [2.804, 2.816, 5.333], [7.881, 3.848, 8.529], [4.58, 1.008, 10.187], [8.96, 1.02, 12.035], [1.689, 9.894, 7.344], [1.978, 3.761, 7.61], [6.608, 2.882, 14.375], [6.721, 4.466, 12.09], [3.549, 8.567, 6.064], [7.71, 10.076, 8.0], [3.394, 0.013, 15.91], [2.157, 4.742, 10.525], [2.926, 2.761, 8.479], [8.186, 3.61, 5.314], [1.425, 3.113, 6.225], [5.277, 8.95, 10.257], [5.598, 7.968, 11.462], [8.757, 3.405, 9.762], [3.506, 9.185, 13.205], [8.697, 8.66, 9.856], [4.332, 10.445, 12.618], [8.49, 7.865, 11.247], [9.304, 6.249, 5.571], [7.235, 2.443, 5.989], [7.643, 9.903, 6.39], [7.726, 0.898, 5.698], [8.396, 0.495, 10.614], [3.226, 3.753, 9.752], [0.268, 4.088, 5.654], [0.856, 7.983, 5.756], [8.281, 4.876, 22.633], [9.369, 8.497, 19.017], [1.737, 3.124, 22.257], [0.602, 3.676, 16.399], [8.279, 1.377, 22.629], [0.265, 10.125, 20.872], [9.652, 8.374, 21.158], [1.869, 2.181, 18.418], [4.593, 1.352, 19.164], [0.263, 3.126, 20.87], [6.237, 6.982, 18.578], [2.774, 5.21, 14.824], [1.504, 8.49, 18.008], [2.988, 10.132, 20.674], [4.547, 1.052, 15.518], [1.737, 10.125, 22.259], [1.738, 6.623, 22.253], [6.988, 6.624, 22.261], [0.941, 2.957, 13.745], [0.88, 3.986, 18.244], [4.404, 8.376, 21.156], [1.556, 0.243, 18.122], [3.032, 8.377, 22.625], [8.358, 10.19, 18.216], [10.243, 7.538, 17.45], [4.372, 8.157, 19.156], [6.984, 3.124, 22.258], [7.861, 7.568, 14.709], [7.597, 3.633, 18.641], [4.155, 4.986, 16.225], [0.589, 1.376, 22.685], [4.552, 6.626, 17.338], [3.032, 4.874, 22.624], [9.651, 1.375, 21.158], [6.236, 2.026, 16.125], [5.84, 8.378, 22.686], [5.513, 3.124, 20.868], [5.505, 5.531, 14.832], [10.111, 0.714, 18.598], [6.711, 8.994, 18.42], [8.246, 9.49, 14.908], [2.99, 6.626, 20.67], [2.954, 4.792, 18.203], [5.516, 6.626, 20.871], [4.399, 1.374, 21.158], [0.59, 4.877, 22.683], [9.406, 9.326, 16.539], [8.239, 10.125, 20.675], [6.987, 10.125, 22.258], [9.649, 4.875, 21.158], [8.282, 8.375, 22.631], [0.66, 4.893, 14.681], [0.591, 8.372, 22.684], [2.789, 6.94, 18.547], [7.457, 5.596, 15.519], [0.094, 6.722, 15.649], [8.995, 5.002, 14.506], [3.428, 9.284, 14.82], [7.366, 3.87, 16.665], [8.238, 6.625, 20.675], [0.266, 6.624, 20.864], [5.839, 4.875, 22.683], [0.544, 5.878, 13.042], [0.887, 6.074, 18.284], [4.402, 4.874, 21.154], [5.838, 1.374, 22.684], [2.985, 3.12, 20.671], [3.03, 1.376, 22.634], [9.48, 4.367, 18.915], [8.235, 3.128, 20.674], [1.807, 0.549, 16.106], [5.518, 10.126, 20.865], [4.749, 3.245, 16.894], [5.022, 10.049, 18.704], [1.231, 7.229, 11.92], [7.743, 6.574, 17.299], [0.127, 1.222, 11.827], [0.985, 2.057, 15.411], [1.063, 3.68, 11.194], [4.046, 5.861, 13.199], [9.906, 4.535, 10.458], [6.17, 4.963, 19.058], [1.307, 9.834, 10.97], [7.34, 1.665, 18.136], [3.71, 2.887, 18.566], [7.18, 0.16, 16.036], [9.513, 6.848, 13.818]]}, "structure_after_r2SCAN": {"cell_angstrom": [10.5, 10.5, 28.0], "elements": "O O O Si O O Si Si O O O O O O Si O O Si Si O O O Si O O Si Si Si Si O O O Si Si O O O O O O O O O Si O Si O O O O O O Si Si Si O Si O Si O Si O O Si O Si Si O O O O O O O Hf O O O Hf O O O Hf O O O O Hf Hf Hf O Hf Hf Hf O Hf Hf O Hf O Hf Hf O O O Hf Hf O O O O O Hf O O O Hf O O O Hf Hf O Hf O Hf Hf O O O O O O O O O Hf O O O O O O O O Mg Mg O O Li O Mg Li O Mg O Mg O Mg", "tags": "001010111011001110000110000011110101011110001100110011000111111100001100212122211211121222112121112111212212211112122212222121111112221122221212111111111111111", "positions_angstrom": [[1.993, 1.491, 8.909], [4.124, 2.274, 7.512], [2.045, 8.811, 12.565], [9.264, 4.665, 5.987], [7.028, 8.392, 11.911], [5.684, 2.677, 5.48], [4.238, 9.932, 9.492], [1.31, 2.349, 12.085], [8.245, 6.284, 10.9], [8.797, 4.752, 7.542], [4.503, 7.807, 12.701], [1.08, 5.608, 9.564], [2.145, 7.383, 7.972], [10.11, 0.345, 8.664], [6.91, 5.316, 10.701], [8.884, 0.08, 13.236], [5.515, 2.164, 12.139], [0.971, 0.713, 7.901], [4.201, 2.12, 5.906], [4.209, 0.537, 5.544], [8.827, 8.846, 5.997], [2.823, 1.785, 11.956], [8.724, 10.172, 9.233], [0.707, 1.694, 6.618], [6.186, 9.282, 5.976], [2.077, 8.446, 6.739], [9.853, 7.606, 6.307], [4.667, 9.713, 6.365], [4.326, 1.194, 11.7], [2.827, 5.67, 11.537], [8.365, 2.398, 12.306], [6.651, 4.794, 9.191], [0.854, 7.152, 8.936], [6.868, 2.885, 12.667], [7.365, 2.613, 7.611], [5.628, 6.3, 11.092], [4.688, 10.034, 7.953], [2.759, 9.657, 9.891], [9.566, 8.108, 12.376], [0.72, 8.015, 10.259], [3.467, 9.992, 17.319], [10.065, 7.369, 7.933], [2.804, 2.816, 5.333], [7.881, 3.848, 8.529], [4.664, 0.872, 10.162], [9.077, 1.019, 11.942], [1.689, 9.894, 7.344], [1.978, 3.761, 7.61], [6.728, 2.74, 14.256], [6.777, 4.367, 12.022], [3.549, 8.567, 6.064], [7.71, 10.076, 8.0], [3.368, -0.093, 15.77], [2.162, 4.709, 10.436], [2.926, 2.761, 8.479], [8.186, 3.61, 5.314], [1.425, 3.113, 6.225], [5.168, 8.748, 10.152], [5.569, 7.89, 11.414], [8.711, 3.504, 9.825], [3.502, 9.065, 13.158], [8.713, 8.674, 9.851], [4.333, 10.332, 12.589], [8.462, 7.9, 11.236], [9.304, 6.249, 5.571], [7.235, 2.443, 5.989], [7.643, 9.903, 6.39], [7.726, 0.898, 5.698], [8.389, 0.526, 10.569], [3.295, 3.762, 9.712], [0.268, 4.088, 5.654], [0.856, 7.983, 5.756], [8.291, 4.808, 22.33], [9.393, 8.424, 18.711], [1.747, 3.055, 21.954], [0.527, 3.575, 16.139], [8.289, 1.308, 22.326], [0.275, 10.056, 20.569], [9.662, 8.305, 20.855], [1.844, 2.071, 18.159], [4.639, 1.308, 18.866], [0.273, 3.057, 20.567], [6.219, 6.896, 18.302], [2.725, 5.13, 14.547], [1.494, 8.366, 17.71], [2.998, 10.063, 20.371], [4.589, 0.865, 15.382], [1.747, 10.056, 21.956], [1.748, 6.554, 21.95], [6.998, 6.555, 21.958], [0.958, 2.846, 13.565], [0.839, 3.883, 17.97], [4.414, 8.308, 20.853], [1.487, 0.139, 17.895], [3.042, 8.308, 22.322], [8.347, 10.088, 17.868], [10.23, 7.401, 17.169], [4.37, 8.072, 18.852], [6.994, 3.055, 21.955], [7.788, 7.4, 14.517], [7.538, 3.552, 18.42], [4.095, 4.867, 15.95], [0.599, 1.306, 22.382], [4.562, 6.509, 17.041], [3.042, 4.805, 22.321], [9.661, 1.306, 20.855], [6.255, 1.881, 15.964], [5.85, 8.309, 22.383], [5.523, 3.054, 20.565], [5.477, 5.356, 14.566], [10.048, 0.67, 18.347], [6.718, 8.901, 18.174], [8.28, 9.318, 14.627], [3.0, 6.557, 20.367], [2.923, 4.692, 17.858], [5.526, 6.557, 20.568], [4.409, 1.305, 20.855], [0.6, 4.808, 22.38], [9.457, 9.185, 16.233], [8.249, 10.056, 20.372], [6.997, 10.056, 21.955], [9.659, 4.806, 20.855], [8.292, 8.306, 22.328], [0.655, 4.782, 14.421], [0.601, 8.303, 22.381], [2.794, 6.85, 18.237], [7.406, 5.444, 15.302], [0.106, 6.61, 15.347], [8.947, 4.839, 14.338], [3.431, 9.116, 14.769], [7.31, 3.762, 16.479], [8.248, 6.556, 20.372], [0.276, 6.555, 20.561], [5.849, 4.806, 22.38], [0.342, 5.661, 12.708], [0.882, 5.962, 18.019], [4.412, 4.806, 20.851], [5.848, 1.305, 22.381], [2.995, 3.051, 20.368], [3.04, 1.307, 22.33], [9.442, 4.295, 18.628], [8.245, 3.059, 20.371], [1.786, 0.458, 15.879], [5.528, 10.057, 20.562], [4.711, 3.13, 16.574], [5.04, 9.981, 18.452], [1.292, 7.094, 11.89], [7.745, 6.442, 17.078], [0.253, 1.099, 11.677], [0.874, 1.932, 15.192], [1.118, 3.566, 11.036], [4.216, 5.733, 12.944], [9.899, 4.562, 10.678], [6.085, 4.875, 18.813], [1.274, 9.748, 10.991], [7.317, 1.567, 17.881], [3.68, 2.788, 18.25], [7.26, -0.006, 15.83], [9.405, 6.646, 13.602]]}, "run_times": ["melt and quench of 2 cells with the learned potential PET-MAD, 64 runs (159 atoms): 2,486 to 4,878 s each on 4 vCPUs (AMD EPYC, Intel Xeon).", "r²SCAN relaxation, 127 runs (159 atoms): 87 to 1,360 s each on 16 vCPUs (AMD EPYC, Intel Xeon).", "HSE06 single point, 4 runs (159 atoms): 569 to 758 s each on 16 vCPUs (Intel Xeon)."]}